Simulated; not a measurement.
{"formula": "CaFeP2O7", "space_group": "P-1", "property": "altermagnetism and spin splitting", "method": {"name": "r²SCAN+U (U = 2.5 eV on Fe)", "program": "dft", "known_error": "Its classing of a given order agreed with a second analysis for all 137 antiferromagnets in our tests, so it is as sure as the calculated order and structure."}, "notes": ["The remaining notes are on the crystal's structure and ground state.", "In our tests on oxides, the gap in r²SCAN with a U missed measured ones by 0.5 eV on average, and was about as often too wide as too narrow.", "r²SCAN+U can choose the wrong magnetic order, or give one to a crystal that really has none."], "values": {"is_altermagnet": false, "largest_spin_moment_within_a_sphere_μB": 3.5}, "structure": {"cell": {"a": 6.505, "b": 6.561, "c": 6.508, "alpha": 87.37, "beta": 67.38, "gamma": 82.38}, "sites": [["Ca", "2i", 0.2363, 0.1187, 0.2945], ["Fe", "2i", 0.3962, 0.3545, 0.7244], ["P", "2i", 0.1361, 0.6252, 0.1779], ["P", "2i", 0.2705, 0.859, 0.7613], ["O", "2i", 0.1028, 0.3737, 0.6518], ["O", "2i", 0.1009, 0.7671, 0.9815], ["O", "2i", 0.1255, 0.9429, 0.637], ["O", "2i", 0.2422, 0.4137, 0.0759], ["O", "2i", 0.2919, 0.7293, 0.2503], ["O", "2i", 0.3812, 0.0227, 0.8266], ["O", "2i", 0.4527, 0.6822, 0.6406]], "relaxed_in": "r²SCAN+U (U = 2.5 eV on Fe)", "starting_structure": "a calculated one from the Materials Project"}, "ground_state": {"method": "r²SCAN+U", "program": "dft", "energy_above_hull_meV_per_atom": 0, "magnetic_order": "antiferromagnetic"}, "notes_on_the_results": {"notes": ["In the calculated order, spins are parallel out to 4.83 Å, and opposed in all of the Fe–Fe pairs at 5.18 Å and in all at 5.34 Å. The real crystal's pattern can be another.", "It isn't an altermagnet, since a translation takes one spin's atoms to the other's, which makes the two spins' bands the same at every k-point. None of the orders that were searched is one."]}}